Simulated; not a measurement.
{"formula": "(C8H14N2)Br2", "space_group": "P-1", "property": "Bader charges", "method": {"name": "r²SCAN+rVV10, with Bader's analysis of the density", "program": "our DFT code", "known_error": "In our tests on over 100 crystals, our DFT code's and VASP's mean charges of an element differed by 0.01 e in the median, and by about 0.3 e at most, in perchlorates, where our DFT code's match a calculation with all the electrons."}, "notes": ["Sites are numbered by element in the order of the structure's list, and are given only where an element's atoms differ by 0.05 e or more.", "A Bader charge is not an oxidation state: in a salt it's usually smaller, and in an alloy it also counts how the atoms share the space.", "Our own script averages the atoms' charges, and gives any maximum of the density on a bond between two like atoms of a non-metal or metalloid to those atoms.", "The remaining notes are on the crystal's structure and ground state.", "In a crystal of molecules, the gap in r²SCAN+rVV10 was typically 35 to 45% narrower than by G₀W₀ in our tests."], "structure": {"cell": {"a": 4.304, "b": 5.945, "c": 10.347, "alpha": 101.61, "beta": 100.13, "gamma": 96.54}, "sites": [["C", "2i", 0.039, 0.2371, 0.0553], ["C", "2i", 0.1193, 0.9189, 0.8848], ["C", "2i", 0.1573, 0.1566, 0.9409], ["C", "2i", 0.2499, 0.8344, 0.7617], ["H", "2i", 0.0863, 0.0274, 0.3635], ["H", "2i", 0.0733, 0.4218, 0.1003], ["H", "2i", 0.1195, 0.791, 0.5518], ["H", "2i", 0.1688, 0.3175, 0.3798], ["H", "2i", 0.2824, 0.278, 0.8946], ["H", "2i", 0.3117, 0.6603, 0.7563], ["H", "2i", 0.4585, 0.9547, 0.7593], ["N", "2i", -0.0121, 0.1788, 0.3651], ["Br", "2i", 0.3658, 0.7027, 0.3707]], "relaxed_in": "r²SCAN+rVV10", "starting_structure": "a measured one from the Crystallography Open Database"}, "values": {"mean_charges_e": {"C": 0.04, "H": 0.24, "N": -1.13, "Br": -0.74}, "charges_of_unlike_sites_e": {"C1": -0.05, "C2": -0.02, "C3": -0.04, "C4": 0.27, "H1": 0.47, "H2": 0.07, "H3": 0.47, "H4": 0.47, "H5": 0.06, "H6": 0.08, "H7": 0.08}, "mean_basin_volumes_Å3": {"C": 10.0, "H": 4.9, "N": 12.7, "Br": 39.4}}, "ground_state": {"method": "r²SCAN+rVV10", "program": "our DFT code", "energy_above_hull_meV_per_atom": 109, "magnetic_order": "none"}, "notes_on_the_results": {"notes": ["The remaining notes are on the crystal's structure and ground state.", "Its volume ends 5% smaller than in the measured structure from which it began. The calculation leaves out thermal and zero-point expansion."]}, "run_times": {"this_property": ["Our DFT code, r²SCAN+rVV10 single point with Bader charges (26 atoms, 162 k-points): 11 s on 16 vCPUs (AMD EPYC)."]}}